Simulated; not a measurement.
{"formula": "SrLaCrO4", "space_group": "I4mm", "property": "orbital make-up of the electronic states", "method": {"name": "r²SCAN+U (U = 1 eV on Cr), with Löwdin's projections of the states", "program": "our DFT code", "known_error": "In our tests on eleven compounds of Cr to Ni, VASP's U, which acts on other orbitals than our DFT code's, gave the d states 1 to 9 points more of the valence edge, in one made the lowest empty state another band's, and moved the d states' centre up by up to 0.4 eV and the anion's p down by up to 0.6 in the five where those were compared, while another choice of orbitals often changes a share by 10 to 60% of itself."}, "notes": ["Our DFT code projects the states on free atoms' orbitals, made orthogonal by Löwdin's method, and our own script averages over energy, so counts and shares are approximate.", "A shell's centre is the mean energy of the middle 80% of its filled states, over all its element's atoms, and its marks are the means around their 10% and 90% points. Its count includes its share of the bonds, so a formally empty shell has one too.", "What a shell has below the lowest energy that is counted, as in the 2s bands of N, O and F, is left out, so its count can be short.", "Energies are from the valence-band top, and states are counted down to −12 eV. A shell may have gaps between its marks, so its centre is a mean and needn't be a level. Weight in a distant band can pull a mark far out, and the centre too.", "The U lowers the filled states of the shell that it acts on and raises the empty ones, so these figures depend on its size.", "The shares of the highest filled and the lowest empty state are means over any states that are degenerate with them. Those within 0.3 eV can differ, since a flatter band nearby can outweigh that state.", "The rest of the states lies in shells that aren't named, such as most elements' outer s, or in no orbital, as between the atoms. Most metals' empty p shells aren't projected on, so their neighbours' counts and shares take in part of that weight.", "The empty d shell of Sr is projected on for the shares, and not for the counts.", "The d shells of Sr and La are wide enough to take in part of the neighbours' states, so their weight in the filled states can be too high.", "The f shell of La is empty in the free atom, so its count is mixed in from other states, and its weight in the filled states depends much on the projection.", "r²SCAN puts the empty f levels of La too low, so their share of the lowest empty states can be too high.", "The remaining notes are on the crystal's structure and ground state.", "In our tests on oxides, the gap in r²SCAN with a U missed measured ones by 0.5 eV on average, and was about as often too wide as too narrow.", "r²SCAN+U can choose the wrong magnetic order, or give one to a crystal that really has none."], "structure": {"cell": {"a": 3.871, "c": 12.416}, "sites": [["Sr", "2a", 0, 0, 0], ["La", "2a", 0, 0, 0.2824], ["Cr", "2a", 0, 0, 0.6387], ["O", "2a", 0, 0, 0.4724], ["O", "2a", 0, 0, 0.804], ["O", "4b", 0, 0.5, 0.1458]], "relaxed_in": "r²SCAN+U (U = 1 eV on Cr)", "starting_structure": "a calculated one, made by putting other elements into a structure from the Materials Project or the Crystallography Open Database and relaxing it with the learned potential PET-OMat"}, "values": {"filled_shells": {"La 5d": {"electrons_per_atom": 1.2, "centre_eV": -3.34, "lower_mark_eV": -4.9, "upper_mark_eV": -1.6}, "La 4f": {"electrons_per_atom": 0.2, "centre_eV": -2.52, "lower_mark_eV": -4.4, "upper_mark_eV": -1.1}, "Cr 3d": {"electrons_per_atom": 4.1, "centre_eV": -2.39, "lower_mark_eV": -5.0, "upper_mark_eV": -0.3}, "O 2p": {"electrons_per_atom": 5.0, "centre_eV": -2.99, "lower_mark_eV": -4.9, "upper_mark_eV": -1.4}}, "shares_within_0.3_eV_of_the_valence_band_top_percent": {"Cr 3d": 59, "O 2p": 35, "La 5d": 2, "Sr 4d": 1, "La 4f": 1, "the rest": 3}, "shares_within_0.3_eV_of_the_conduction_band_bottom_percent": {"La 5d": 53, "La 4f": 21, "Sr 4d": 19, "O 2p": 3, "Cr 3d": 1, "the rest": 3}, "shares_of_the_highest_filled_state_percent": {"Cr 3d": 61, "O 2p": 33, "La 5d": 3, "La 4f": 1, "Sr 4d": 1, "the rest": 1}, "shares_of_the_lowest_empty_state_percent": {"La 5d": 56, "Sr 4d": 23, "La 4f": 16, "O 2p": 2, "the rest": 3}}, "ground_state": {"method": "r²SCAN+U", "program": "our DFT code", "energy_above_hull_meV_per_atom": 0, "magnetic_order": "antiferromagnetic"}, "run_times": {"this_property": ["Our DFT code, r²SCAN+U single point with density of states, 2 runs (14 atoms, 5×5×5 k-mesh, 1,210-point k-mesh for the density of states, spin-polarised): 30 to 50 s each on 16 vCPUs (AMD EPYC).", "Of these, the runs added for the analysis of the shells (methods run: r²SCAN+U) used 13 vCPU-minutes.", "Of these, the runs added for the analysis of the band edges (methods run: r²SCAN+U) used 8.0 vCPU-minutes.", "A calculation may also rest on runs that weren't added for it."]}}